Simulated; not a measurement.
{"material": "GdB₂ on SiGe(001)", "family": "metallic compounds on silicon and germanium", "design": {"semiconductor": "SiGe", "face": "(001)", "contact": "GdB2"}, "name": "GdB₂ on SiGe(001)", "semiconductor": "SiGe", "semiconductor_face": "(001)", "contact": "GdB2", "contact_structure": "relaxed from COD 1510702", "contact_space_group": "P6/mmm", "spin": "none, so any magnetic order is left out", "terminating_element": null, "segregated_element": null, "method": "Periodic cells of alternating semiconductor and contact, each with two interfaces and its own orientation of the contact, which takes the strain. The learned potential PET-MAD chose each cell's endings and arrangement. Our DFT code then relaxed all but the semiconductor's middle in r²SCAN (PAW, 480 eV). A barrier joins r²SCAN's Fermi level to the bulk's HSE06 band edges through the electrostatic potential in that middle, with spin–orbit coupling in the valence edge. It and the interface energy are means of the cell's two interfaces. The interface energy is against the bulk semiconductor and the strained contact, whose strain energy is the learned potential's, at the chemical potentials given, which are in the middle of any range that is left free, and against the pure element for any added atoms. That with no reservoir has each cell at the potentials that favour it least, of those that the two crystals allow. A relaxation has settled once its forces are under 0.12 eV/Å and the next step promises under 0.03 eV, or once they are under 0.35 eV/Å and two steps have gained under 0.03 eV.", "check_against_measurements": {"summary": "This method failed its comparison with measurements on such contacts. Against published barriers of 12 compound contacts on Si and Ge, half of them sputtered nitrides and most with one reading, it was 0.30 eV off (root mean square). The difference between two contacts was 0.36 eV off, which is worse than the 0.26 eV of predicting none, and had the right sign in only 7 of 18 pairs that differ by 0.2 eV or more. Three of the nitrides, including the worst miss, had an amorphous layer at the interface, which the calculation lacks, but it fails without them too. SiGe and interface energies are unchecked. So these values are this method's, and aren't known to be a real contact's.", "properties": {}}, "known_limit": "Where our DFT code holds a lanthanide's 4f shell in the core, it uses pslibrary's PAW files with an added f projector. That projector was set by agreement with VASP, so a repeat in VASP isn't wholly independent.", "notes": ["the 4f electrons of Gd are held in the core, as for a trivalent atom", "every interface is clean and at 0 K; the search lets the outer 3 to 4 Å of each crystal mix, which for a reactive metal can take up most or all of the contact, as that may be only 11 Å thick", "the search is short and can miss the lowest arrangement, and the barriers have no image lowering or band bending", "the k-mesh is shifted to leave out the zone's centre, so states at a band's very edge aren't sampled; a negative barrier means that the Fermi level lies in the band, and its size is rough", "VASP supplied the band edges' small steps from the k-mesh to the true extrema, and the spin–orbit shift", "the learned potential was given Y in place of Gd", "SiGe is an ordered crystal, which stands for the alloy with equal parts"], "caution": "Some of these results are doubtful; see the notes after them.", "electron_barrier_eV": 0.51, "hole_barrier_eV": 0.53, "hse06_band_gap_eV": 1.03, "interface_energy_J_per_m2": 0.7, "interface_energy_with_no_reservoir_J_per_m2": 1.58, "values_are": "means over the cells", "cells_without_a_result": 0, "barrier_standard_error_eV": 0.32, "barrier_standard_error_is": "from the difference between a cell's two interfaces", "chemical_potentials_against_the_elements_eV": {"Si": 0.01, "Ge": 0.01, "Gd": -0.87, "B": -0.43}, "cells": [{"contact_face": "(0001)", "contact_strains_percent": [0.4, -3.4], "area_angstrom2": 46.1, "formula": "B30Gd22Ge25Si23", "electron_barrier_eV": 0.74, "hole_barrier_eV": 0.29, "interface_energy_J_per_m2": 0.79, "rough_electron_barriers_at_the_semiconductors_upper_and_lower_faces_from_the_field_in_its_middle_eV": [0.09, 1.39], "depth_of_the_deepest_atom_whose_bonding_differs_from_the_bulks_angstrom": 3.9, "k_mesh": [6, 4, 1], "largest_force_eV_per_angstrom": 0.082, "relaxation_settled": true, "thickest_mixed_layer_angstrom": 1.2, "contact_atoms": 52, "contact_atoms_over_3.6_angstrom_from_the_semiconductors": 40, "structure_from_the_learned_potential": {"lattice_angstrom": [[3.921, 3.921, 0.0], [-7.841, 3.921, 0.0], [1.861, -0.493, 37.904]], "species": ["B", "B", "B", "B", "B", "B", "B", "B", "B", "B", "Gd", "Gd", "Gd", "Gd", "Gd", "Ge", "Ge", "Ge", "Si", "Si", "Gd", "Ge", "Ge", "Ge", "Si", "Si", "Si", "Ge", "Ge", "Ge", "Si", "Si", "Si", "Ge", "Ge", "Ge", "Si", "Si", "Si", "Ge", "Ge", "Ge", "Si", "Si", "Si", "Ge", "Ge", "Ge", "Si", "Si", "Si", "Ge", "Ge", "Ge", "Si", "Si", "Si", "Ge", "Ge", "Ge", "Gd", "Si", "Si", "Ge", "Si", "Gd", "Gd", "Gd", "Gd", "Gd", "B", "B", "B", "B", "B", "B", "B", "B", "B", "B", "Gd", "Gd", "Gd", "Gd", "Gd", "B", "B", "B", "B", "B", "B", "B", "B", "B", "B", "Gd", "Gd", "Gd", "Gd", "Gd"], "cartesian_positions_angstrom": [[-0.977, 5.332, -14.896], [-2.293, 4.028, -14.89], [0.853, 4.812, -14.875], [-1.79, 2.166, -14.861], [0.042, 1.656, -14.86], [-4.142, 4.547, -14.896], [-5.412, 3.253, -14.895], [1.358, 2.972, -14.85], [-4.66, 6.382, -14.872], [-7.292, 3.759, -14.876], [-0.471, 3.504, -13.057], [-2.798, 5.843, -13.089], [-3.616, 2.766, -12.994], [-5.996, 5.058, -12.992], [-1.237, 0.323, -12.876], [0.496, 4.746, -10.772], [0.101, 2.095, -10.467], [-4.182, 5.392, -10.725], [-1.943, 1.849, -9.135], [2.015, 1.831, -9.004], [-5.558, 2.504, -9.748], [-2.013, 4.033, -7.869], [2.005, 3.867, -7.654], [-5.904, 3.903, -7.424], [-3.844, 3.932, -6.259], [-0.038, 0.007, -6.182], [-0.062, 3.895, -6.342], [-3.921, 5.881, -4.852], [0.0, 1.96, -4.852], [-3.921, 1.96, -4.852], [-1.96, 1.96, -3.465], [-1.96, 5.881, -3.465], [1.96, 1.96, -3.465], [-1.96, 3.921, -2.079], [-5.881, 3.921, -2.079], [1.96, 3.921, -2.079], [0.0, 0.0, -0.693], [0.0, 3.921, -0.693], [-3.921, 3.921, -0.693], [0.0, 1.96, 0.693], [-3.921, 1.96, 0.693], [-3.921, 5.881, 0.693], [-1.96, 5.881, 2.079], [1.96, 1.96, 2.079], [-1.96, 1.96, 2.079], [-5.881, 3.921, 3.465], [1.96, 3.921, 3.465], [-1.96, 3.921, 3.465], [0.0, 3.921, 4.852], [-3.921, 3.921, 4.852], [0.0, 0.0, 4.852], [-3.891, 1.943, 6.218], [-3.898, 5.888, 6.261], [-0.022, 1.969, 6.26], [-2.001, 1.874, 7.661], [1.957, 2.158, 7.651], [-1.895, 5.876, 7.65], [-6.024, 4.043, 8.821], [-1.908, 3.82, 8.997], [1.809, 4.026, 9.322], [-3.87, 6.053, 10.015], [-0.228, 3.384, 10.663], [-0.352, 0.993, 11.025], [-3.046, 3.503, 11.155], [-5.715, 4.036, 11.17], [-0.993, 5.393, 13.13], [1.415, 2.965, 13.214], [-1.722, 2.229, 13.385], [-7.263, 3.757, 13.494], [-4.118, 4.597, 13.492], [0.846, 4.823, 15.192], [-0.422, 3.549, 15.193], [-3.579, 2.727, 15.216], [-2.248, 4.056, 15.224], [0.082, 1.707, 15.236], [2.67, 4.309, 15.245], [-5.399, 3.222, 15.259], [-2.737, 5.862, 15.265], [-5.948, 5.125, 15.271], [-4.681, 6.407, 15.28], [1.377, 3.011, 17.198], [-7.244, 3.79, 17.2], [-0.956, 5.352, 17.194], [-1.75, 2.223, 17.18], [-4.097, 4.567, 17.197], [-4.631, 6.395, 19.131], [-5.415, 3.26, 19.133], [0.862, 4.83, 19.132], [0.075, 1.69, 19.135], [-2.277, 4.044, 19.134], [-5.922, 5.1, 19.132], [-2.785, 5.884, 19.131], [-0.434, 3.532, 19.133], [2.702, 4.317, 19.133], [-3.568, 2.75, 19.134], [1.39, 3.002, 21.081], [-7.239, 3.787, 21.08], [-0.962, 5.361, 21.072], [-1.744, 2.223, 21.071], [-4.106, 4.578, 21.079]]}, "structure_relaxed_in_r2scan": {"lattice_angstrom": [[3.921, 3.921, 0.0], [-7.841, 3.921, 0.0], [1.888, -0.516, 38.105]], "species": ["B", "B", "B", "B", "B", "B", "B", "B", "B", "B", "Gd", "Gd", "Gd", "Gd", "Gd", "Ge", "Ge", "Ge", "Si", "Si", "Gd", "Ge", "Ge", "Ge", "Si", "Si", "Si", "Ge", "Ge", "Ge", "Si", "Si", "Si", "Ge", "Ge", "Ge", "Si", "Si", "Si", "Ge", "Ge", "Ge", "Si", "Si", "Si", "Ge", "Ge", "Ge", "Si", "Si", "Si", "Ge", "Ge", "Ge", "Si", "Si", "Si", "Ge", "Ge", "Ge", "Gd", "Si", "Si", "Ge", "Si", "Gd", "Gd", "Gd", "Gd", "Gd", "B", "B", "B", "B", "B", "B", "B", "B", "B", "B", "Gd", "Gd", "Gd", "Gd", "Gd", "B", "B", "B", "B", "B", "B", "B", "B", "B", "B", "Gd", "Gd", "Gd", "Gd", "Gd"], "cartesian_positions_angstrom": [[-0.988, 5.341, -14.921], [-2.316, 4.04, -14.929], [0.824, 4.826, -14.896], [-1.821, 2.157, -14.893], [-0.005, 1.661, -14.888], [-4.176, 4.573, -14.935], [-5.442, 3.273, -14.92], [1.319, 2.987, -14.882], [-4.674, 6.381, -14.894], [-7.31, 3.753, -14.906], [-0.522, 3.5, -13.061], [-2.792, 5.824, -13.092], [-3.653, 2.806, -13.0], [-6.048, 5.092, -13.028], [-1.252, 0.309, -12.882], [0.432, 4.762, -10.704], [0.092, 2.135, -10.442], [-4.189, 5.261, -10.7], [-1.951, 1.861, -9.093], [2.017, 1.816, -9.006], [-5.677, 2.558, -9.76], [-1.989, 4.066, -7.862], [2.012, 3.855, -7.635], [-5.872, 3.908, -7.376], [-3.808, 3.933, -6.241], [-0.027, -0.0, -6.172], [-0.053, 3.891, -6.327], [-3.921, 5.881, -4.852], [0.0, 1.96, -4.852], [-3.921, 1.96, -4.852], [-1.96, 1.96, -3.465], [-1.96, 5.881, -3.465], [1.96, 1.96, -3.465], [-1.96, 3.921, -2.079], [-5.881, 3.921, -2.079], [1.96, 3.921, -2.079], [0.0, 0.0, -0.693], [0.0, 3.921, -0.693], [-3.921, 3.921, -0.693], [0.0, 1.96, 0.693], [-3.921, 1.96, 0.693], [-3.921, 5.881, 0.693], [-1.96, 5.881, 2.079], [1.96, 1.96, 2.079], [-1.96, 1.96, 2.079], [-5.881, 3.921, 3.465], [1.96, 3.921, 3.465], [-1.96, 3.921, 3.465], [0.0, 3.921, 4.852], [-3.921, 3.921, 4.852], [0.0, 0.0, 4.852], [-3.877, 1.947, 6.201], [-3.906, 5.89, 6.242], [-0.041, 1.969, 6.242], [-2.002, 1.895, 7.661], [1.94, 2.157, 7.603], [-1.886, 5.908, 7.585], [-6.093, 4.06, 8.786], [-1.89, 3.865, 8.947], [1.784, 4.031, 9.309], [-3.866, 6.006, 9.882], [-0.252, 3.342, 10.653], [-0.331, 0.96, 10.964], [-2.976, 3.549, 11.124], [-5.744, 4.044, 11.128], [-0.964, 5.365, 13.191], [1.409, 2.948, 13.258], [-1.724, 2.216, 13.364], [-7.263, 3.746, 13.476], [-4.108, 4.589, 13.472], [0.853, 4.806, 15.202], [-0.424, 3.528, 15.208], [-3.572, 2.723, 15.238], [-2.247, 4.034, 15.238], [0.074, 1.686, 15.248], [2.671, 4.298, 15.257], [-5.392, 3.218, 15.265], [-2.734, 5.85, 15.262], [-5.946, 5.098, 15.269], [-4.671, 6.39, 15.274], [1.38, 2.994, 17.252], [-7.247, 3.77, 17.258], [-0.959, 5.337, 17.259], [-1.747, 2.201, 17.243], [-4.091, 4.555, 17.255], [-4.635, 6.379, 19.227], [-5.414, 3.245, 19.233], [0.864, 4.812, 19.232], [0.074, 1.677, 19.236], [-2.276, 4.029, 19.235], [-5.927, 5.087, 19.223], [-2.786, 5.868, 19.224], [-0.435, 3.518, 19.231], [2.696, 4.302, 19.229], [-3.567, 2.737, 19.23], [1.388, 2.982, 21.205], [-7.238, 3.764, 21.188], [-0.955, 5.348, 21.189], [-1.743, 2.21, 21.182], [-4.116, 4.567, 21.2]]}}, {"contact_face": "(10-10)", "contact_strains_percent": [3.5, -2.6], "area_angstrom2": 92.2, "formula": "B56Gd37Ge48Si46", "electron_barrier_eV": 0.27, "hole_barrier_eV": 0.76, "interface_energy_J_per_m2": 0.6, "depth_of_the_deepest_atom_whose_bonding_differs_from_the_bulks_angstrom": 3.9, "k_mesh": [4, 2, 1], "largest_force_eV_per_angstrom": 0.087, "relaxation_settled": true, "thickest_mixed_layer_angstrom": 2.4, "contact_atoms": 93, "contact_atoms_over_3.6_angstrom_from_the_semiconductors": 59, "structure_from_the_learned_potential": {"lattice_angstrom": [[-7.841, 0.0, 0.0], [-3.921, -11.762, 0.0], [1.78, -5.215, 35.177]], "species": ["Gd", "Gd", "Gd", "Gd", "Gd", "Gd", "Gd", "B", "B", "B", "B", "B", "B", "B", "B", "B", "B", "B", "B", "B", "B", "Gd", "Gd", "Gd", "Gd", "Gd", "Gd", "Gd", "Ge", "Ge", "Ge", "Ge", "Ge", "Si", "Si", "Si", "Si", "Si", "Si", "Gd", "Ge", "Ge", "Ge", "Ge", "Ge", "Ge", "Si", "Si", "Si", "Si", "Si", "Si", "Ge", "Ge", "Ge", "Ge", "Ge", "Ge", "Si", "Si", "Si", "Si", "Si", "Si", "Ge", "Ge", "Ge", "Ge", "Ge", "Ge", "Si", "Si", "Si", "Si", "Si", "Si", "Ge", "Ge", "Ge", "Ge", "Ge", "Ge", "Si", "Si", "Si", "Si", "Si", "Si", "Ge", "Ge", "Ge", "Ge", "Ge", "Ge", "Si", "Si", "Si", "Si", "Si", "Si", "Ge", "Ge", "Ge", "Ge", "Ge", "Ge", "Si", "Si", "Si", "Si", "Si", "Si", "Gd", "Ge", "Ge", "Ge", "Ge", "Ge", "Ge", "Si", "Ge", "Si", "Si", "Si", "Gd", "Gd", "Gd", "Gd", "Gd", "Gd", "Gd", "B", "B", "B", "B", "B", "B", "B", "B", "B", "B", "B", "B", "B", "B", "Gd", "Gd", "Gd", "Gd", "Gd", "Gd", "Gd", "B", "B", "B", "B", "B", "B", "B", "B", "B", "B", "B", "B", "B", "B", "Gd", "Gd", "Gd", "Gd", "Gd", "Gd", "Gd", "B", "B", "B", "B", "B", "B", "B", "B", "B", "B", "B", "B", "B", "B"], "cartesian_positions_angstrom": [[-5.119, -6.127, -14.789], [-4.531, -1.068, -14.752], [-2.304, -4.428, -14.757], [-5.638, -11.167, -14.736], [-7.354, -2.757, -14.722], [-10.7, -9.431, -14.706], [-7.945, -7.805, -14.705], [-8.135, -10.351, -13.826], [-7.656, -5.278, -13.826], [-2.623, -6.909, -13.823], [-5.386, -8.628, -13.803], [-4.839, -3.602, -13.797], [-7.054, -0.203, -13.766], [-2.011, -1.931, -13.747], [-9.031, -6.089, -13.041], [-9.549, -11.097, -13.005], [-6.241, -4.493, -12.975], [-6.757, -9.539, -12.965], [-4.02, -7.754, -12.969], [-3.438, -2.759, -12.968], [-0.605, -1.098, -12.912], [-5.908, -1.875, -11.913], [-3.796, -5.282, -11.924], [-6.507, -6.986, -11.924], [-4.264, -10.172, -11.785], [-2.996, -0.358, -11.796], [-8.846, -3.75, -11.721], [-9.697, -7.904, -11.368], [-9.319, -10.899, -10.847], [-7.208, -9.412, -10.762], [-6.378, -4.462, -10.736], [-8.16, -1.028, -10.587], [-3.708, -2.846, -10.389], [-2.665, -5.724, -9.237], [-5.848, -1.947, -9.123], [-1.961, -1.846, -9.085], [-4.995, -5.892, -9.126], [-5.423, -9.865, -9.041], [-10.692, -9.912, -9.043], [-7.784, -5.908, -8.529], [-9.928, -7.883, -7.831], [-5.725, -7.902, -7.678], [-1.952, -3.825, -7.673], [-5.742, -3.862, -7.65], [-9.918, -11.777, -7.648], [-5.959, -11.72, -7.612], [-7.86, -7.878, -6.337], [-7.775, -3.928, -6.267], [-3.866, -7.834, -6.213], [-3.862, -3.898, -6.205], [-4.011, 0.035, -6.269], [-0.066, -0.028, -6.222], [-7.841, -5.881, -4.852], [-7.841, -1.96, -4.852], [-3.921, -5.881, -4.852], [-3.921, -1.96, -4.852], [-7.841, -9.802, -4.852], [-3.921, -9.802, -4.852], [-5.881, -9.802, -3.465], [-5.881, -5.881, -3.465], [-9.802, -9.802, -3.465], [-1.96, -5.881, -3.465], [-1.96, -1.96, -3.465], [-5.881, -1.96, -3.465], [-5.881, -7.841, -2.079], [-5.881, -3.921, -2.079], [-9.802, -7.841, -2.079], [-1.96, -3.921, -2.079], [-5.881, -11.762, -2.079], [-9.802, -11.762, -2.079], [-3.921, -11.762, -0.693], [-3.921, -7.841, -0.693], [-7.841, -11.762, -0.693], [-7.841, -7.841, -0.693], [-7.841, -3.921, -0.693], [-3.921, -3.921, -0.693], [-3.921, -9.802, 0.693], [-3.921, -5.881, 0.693], [-7.841, -9.802, 0.693], [-7.841, -5.881, 0.693], [-7.841, -1.96, 0.693], [-3.921, -1.96, 0.693], [-5.881, -1.96, 2.079], [-9.802, -9.802, 2.079], [-1.96, -1.96, 2.079], [-5.881, -9.802, 2.079], [-5.881, -5.881, 2.079], [-1.96, -5.881, 2.079], [-9.802, -11.762, 3.465], [-9.802, -7.841, 3.465], [-5.881, -11.762, 3.465], [-5.881, -7.841, 3.465], [-5.881, -3.921, 3.465], [-1.96, -3.921, 3.465], [-3.921, -3.921, 4.852], [-7.841, -11.762, 4.852], [-7.841, -3.921, 4.852], [-3.921, -11.762, 4.852], [-3.921, -7.841, 4.852], [-7.841, -7.841, 4.852], [-3.939, -1.966, 6.174], [-7.887, -9.777, 6.253], [-7.806, -1.992, 6.299], [-3.993, -9.791, 6.262], [-3.835, -5.869, 6.2], [-7.805, -5.903, 6.271], [-5.772, -5.949, 7.566], [-1.931, -5.886, 7.676], [-2.084, -1.95, 7.67], [-9.833, -9.733, 7.686], [-5.717, -2.086, 7.765], [-6.02, -9.799, 7.796], [-7.728, -0.047, 8.504], [-2.2, -3.923, 9.051], [-10.352, -7.801, 9.019], [-5.399, -7.779, 9.058], [-5.883, -4.145, 9.096], [-4.98, -0.071, 9.16], [-2.557, -0.074, 9.258], [-3.933, -4.657, 10.598], [-8.566, -2.751, 10.672], [-6.324, -1.348, 10.851], [-6.924, -6.65, 10.891], [-8.872, -7.998, 10.954], [-6.53, -9.534, 11.354], [-3.615, -1.924, 11.707], [-4.085, -7.289, 11.705], [-9.787, -10.499, 11.828], [-9.265, -5.323, 11.815], [-6.327, -3.972, 11.866], [-0.869, -0.309, 11.968], [-3.878, -4.586, 12.845], [-6.151, -1.218, 12.948], [-1.057, -2.908, 12.944], [-4.385, -9.679, 12.952], [-9.493, -7.912, 12.95], [-6.711, -6.37, 12.967], [-7.25, -11.382, 13.009], [-2.479, -3.755, 13.726], [-5.266, -5.512, 13.745], [-4.729, -0.401, 13.794], [-3.032, -8.818, 13.779], [-7.532, -2.072, 13.796], [-5.831, -10.522, 13.832], [-8.115, -7.102, 13.834], [-8.331, -9.643, 14.678], [-5.56, -8.009, 14.677], [-4.994, -2.932, 14.694], [-2.775, -6.28, 14.712], [-7.799, -4.607, 14.737], [-2.213, -1.264, 14.745], [-11.156, -11.318, 14.77], [-7.52, -2.094, 15.697], [-2.489, -3.771, 15.68], [-5.264, -5.473, 15.675], [-3.036, -8.795, 15.702], [-8.091, -7.126, 15.695], [-5.847, -10.486, 15.715], [-4.731, -0.412, 15.71], [-1.08, -2.934, 16.623], [-3.881, -4.612, 16.613], [-6.678, -6.296, 16.622], [-4.443, -9.64, 16.635], [-9.487, -7.965, 16.631], [-7.251, -11.333, 16.633], [-6.123, -1.256, 16.63], [-9.199, -5.449, 17.578], [-4.167, -7.126, 17.581], [-6.968, -8.802, 17.574], [-0.814, -0.413, 17.584], [-9.763, -10.483, 17.573], [-3.604, -2.096, 17.583], [-6.392, -3.772, 17.574], [-1.076, -2.937, 18.532], [-3.878, -4.608, 18.537], [-6.674, -6.29, 18.543], [-4.451, -9.642, 18.53], [-9.486, -7.968, 18.54], [-7.252, -11.328, 18.525], [-6.127, -1.258, 18.525], [-2.462, -3.776, 19.467], [-5.283, -5.435, 19.475], [-8.077, -7.136, 19.478], [-5.853, -10.486, 19.445], [-3.05, -8.804, 19.47], [-4.736, -0.404, 19.44], [-7.525, -2.106, 19.455]]}, "structure_relaxed_in_r2scan": {"lattice_angstrom": [[-7.841, 0.0, 0.0], [-3.921, -11.762, 0.0], [1.776, -5.228, 35.272]], "species": ["Gd", "Gd", "Gd", "Gd", "Gd", "Gd", "Gd", "B", "B", "B", "B", "B", "B", "B", "B", "B", "B", "B", "B", "B", "B", "Gd", "Gd", "Gd", "Gd", "Gd", "Gd", "Gd", "Ge", "Ge", "Ge", "Ge", "Ge", "Si", "Si", "Si", "Si", "Si", "Si", "Gd", "Ge", "Ge", "Ge", "Ge", "Ge", "Ge", "Si", "Si", "Si", "Si", "Si", "Si", "Ge", "Ge", "Ge", "Ge", "Ge", "Ge", "Si", "Si", "Si", "Si", "Si", "Si", "Ge", "Ge", "Ge", "Ge", "Ge", "Ge", "Si", "Si", "Si", "Si", "Si", "Si", "Ge", "Ge", "Ge", "Ge", "Ge", "Ge", "Si", "Si", "Si", "Si", "Si", "Si", "Ge", "Ge", "Ge", "Ge", "Ge", "Ge", "Si", "Si", "Si", "Si", "Si", "Si", "Ge", "Ge", "Ge", "Ge", "Ge", "Ge", "Si", "Si", "Si", "Si", "Si", "Si", "Gd", "Ge", "Ge", "Ge", "Ge", "Ge", "Ge", "Si", "Ge", "Si", "Si", "Si", "Gd", "Gd", "Gd", "Gd", "Gd", "Gd", "Gd", "B", "B", "B", "B", "B", "B", "B", "B", "B", "B", "B", "B", "B", "B", "Gd", "Gd", "Gd", "Gd", "Gd", "Gd", "Gd", "B", "B", "B", "B", "B", "B", "B", "B", "B", "B", "B", "B", "B", "B", "Gd", "Gd", "Gd", "Gd", "Gd", "Gd", "Gd", "B", "B", "B", "B", "B", "B", "B", "B", "B", "B", "B", "B", "B", "B"], "cartesian_positions_angstrom": [[-5.13, -6.116, -14.841], [-4.543, -1.052, -14.806], [-2.29, -4.424, -14.821], [-5.632, -11.166, -14.776], [-7.345, -2.742, -14.771], [-10.697, -9.45, -14.786], [-7.925, -7.817, -14.76], [-8.131, -10.345, -13.867], [-7.641, -5.284, -13.89], [-2.621, -6.915, -13.898], [-5.379, -8.636, -13.856], [-4.817, -3.592, -13.896], [-7.051, -0.2, -13.79], [-1.997, -1.924, -13.819], [-9.014, -6.096, -13.105], [-9.552, -11.073, -13.032], [-6.244, -4.469, -13.023], [-6.74, -9.552, -13.003], [-4.014, -7.743, -13.065], [-3.416, -2.762, -13.146], [-0.595, -1.07, -12.958], [-5.847, -1.88, -11.937], [-3.817, -5.195, -11.984], [-6.476, -6.988, -11.958], [-4.265, -10.172, -11.828], [-2.984, -0.477, -11.738], [-8.868, -3.743, -11.781], [-9.771, -7.829, -11.364], [-9.317, -10.87, -10.875], [-7.209, -9.428, -10.798], [-6.399, -4.404, -10.761], [-8.121, -0.989, -10.566], [-3.78, -2.906, -10.1], [-2.8, -5.343, -9.287], [-5.93, -1.939, -9.106], [-1.913, -1.818, -9.02], [-5.068, -5.855, -9.107], [-5.416, -9.855, -9.041], [-10.682, -9.938, -9.034], [-7.9, -5.86, -8.677], [-9.904, -7.848, -7.862], [-5.738, -7.882, -7.688], [-1.967, -3.756, -7.589], [-5.792, -3.872, -7.653], [-9.929, -11.787, -7.624], [-5.938, -11.695, -7.577], [-7.861, -7.881, -6.336], [-7.784, -3.952, -6.234], [-3.851, -7.828, -6.239], [-3.908, -3.894, -6.187], [-4.005, 0.038, -6.258], [-0.064, -0.022, -6.194], [-7.841, -5.881, -4.852], [-7.841, -1.96, -4.852], [-3.921, -5.881, -4.852], [-3.921, -1.96, -4.852], [-7.841, -9.802, -4.852], [-3.921, -9.802, -4.852], [-5.881, -9.802, -3.465], [-5.881, -5.881, -3.465], [-9.802, -9.802, -3.465], [-1.96, -5.881, -3.465], [-1.96, -1.96, -3.465], [-5.881, -1.96, -3.465], [-5.881, -7.841, -2.079], [-5.881, -3.921, -2.079], [-9.802, -7.841, -2.079], [-1.96, -3.921, -2.079], [-5.881, -11.762, -2.079], [-9.802, -11.762, -2.079], [-3.921, -11.762, -0.693], [-3.921, -7.841, -0.693], [-7.841, -11.762, -0.693], [-7.841, -7.841, -0.693], [-7.841, -3.921, -0.693], [-3.921, -3.921, -0.693], [-3.921, -9.802, 0.693], [-3.921, -5.881, 0.693], [-7.841, -9.802, 0.693], [-7.841, -5.881, 0.693], [-7.841, -1.96, 0.693], [-3.921, -1.96, 0.693], [-5.881, -1.96, 2.079], [-9.802, -9.802, 2.079], [-1.96, -1.96, 2.079], [-5.881, -9.802, 2.079], [-5.881, -5.881, 2.079], [-1.96, -5.881, 2.079], [-9.802, -11.762, 3.465], [-9.802, -7.841, 3.465], [-5.881, -11.762, 3.465], [-5.881, -7.841, 3.465], [-5.881, -3.921, 3.465], [-1.96, -3.921, 3.465], [-3.921, -3.921, 4.852], [-7.841, -11.762, 4.852], [-7.841, -3.921, 4.852], [-3.921, -11.762, 4.852], [-3.921, -7.841, 4.852], [-7.841, -7.841, 4.852], [-3.894, -1.956, 6.158], [-7.893, -9.777, 6.256], [-7.788, -1.983, 6.284], [-3.991, -9.792, 6.25], [-3.862, -5.872, 6.209], [-7.815, -5.904, 6.274], [-5.791, -5.922, 7.586], [-1.949, -5.903, 7.674], [-2.055, -1.978, 7.66], [-9.846, -9.718, 7.665], [-5.668, -2.072, 7.718], [-6.014, -9.765, 7.77], [-7.687, -0.074, 8.568], [-2.256, -3.93, 9.053], [-10.342, -7.812, 9.054], [-5.349, -7.759, 9.067], [-5.873, -4.068, 9.082], [-4.946, -0.138, 9.23], [-2.537, -0.068, 9.183], [-3.986, -4.762, 10.58], [-8.539, -2.732, 10.576], [-6.281, -1.352, 10.88], [-6.885, -6.688, 10.909], [-8.835, -8.001, 11.003], [-6.464, -9.635, 11.312], [-3.598, -1.932, 11.666], [-4.07, -7.338, 11.759], [-9.8, -10.489, 11.821], [-9.287, -5.291, 11.75], [-6.349, -3.965, 11.874], [-0.818, -0.342, 11.976], [-3.877, -4.604, 12.856], [-6.136, -1.229, 12.959], [-1.052, -2.92, 12.962], [-4.395, -9.686, 13.049], [-9.51, -7.9, 12.974], [-6.698, -6.388, 12.984], [-7.263, -11.376, 13.037], [-2.487, -3.757, 13.735], [-5.27, -5.517, 13.761], [-4.715, -0.408, 13.828], [-3.038, -8.812, 13.833], [-7.531, -2.09, 13.812], [-5.816, -10.529, 13.885], [-8.127, -7.103, 13.862], [-8.342, -9.647, 14.7], [-5.555, -7.997, 14.734], [-4.995, -2.946, 14.713], [-2.778, -6.276, 14.724], [-7.796, -4.621, 14.747], [-2.207, -1.272, 14.758], [-11.133, -11.339, 14.792], [-7.524, -2.102, 15.72], [-2.489, -3.778, 15.702], [-5.268, -5.468, 15.708], [-3.023, -8.802, 15.728], [-8.096, -7.132, 15.725], [-5.84, -10.504, 15.73], [-4.727, -0.428, 15.736], [-1.084, -2.942, 16.642], [-3.887, -4.613, 16.628], [-6.672, -6.3, 16.647], [-4.437, -9.646, 16.658], [-9.478, -7.971, 16.663], [-7.253, -11.339, 16.659], [-6.123, -1.272, 16.653], [-9.2, -5.458, 17.612], [-4.158, -7.13, 17.607], [-6.961, -8.811, 17.59], [-0.808, -0.419, 17.611], [-9.756, -10.497, 17.596], [-3.602, -2.1, 17.617], [-6.396, -3.78, 17.606], [-1.08, -2.945, 18.568], [-3.883, -4.612, 18.573], [-6.664, -6.299, 18.584], [-4.446, -9.647, 18.56], [-9.482, -7.974, 18.574], [-7.241, -11.34, 18.563], [-6.132, -1.268, 18.565], [-2.458, -3.783, 19.505], [-5.285, -5.445, 19.502], [-8.061, -7.137, 19.499], [-5.845, -10.499, 19.472], [-3.05, -8.814, 19.489], [-4.734, -0.407, 19.491], [-7.537, -2.118, 19.489]]}}], "notes_on_the_results": {"notes": ["at electron barriers under 0.13 eV the Fermi level is inside r²SCAN's own conduction band, whose electrons may hold the barrier up", "at hole barriers under 0.13 eV the Fermi level is inside r²SCAN's own valence band, whose holes may hold the barrier up", "in 1 of its 2 cells the two crystals have mixed, so the interface isn't abrupt: the barrier there is that of the mixed layer found, and not of the contact's own crystal and face, and the interface energy includes the heat of that reaction, as far as this thin cell and short search let it go", "the search could add or remove atoms at the chemical potentials given, as if from a reservoir, and the interface energy includes what that gained; had the two crystals been their only source, with pure elements left over, the same cells would give 1.58 J/m², or less if those elements reacted in turn"]}, "run_times": ["structure search with the learned potential PET-MAD, 2 runs (100 to 187 atoms): 621 to 976 s each on 16 vCPUs (AMD EPYC).", "r²SCAN relaxation in our DFT code, 2 runs (100 to 187 atoms): 401 to 1,798 s each on 16 vCPUs (Intel Xeon).", "r²SCAN single point in our DFT code, 2 runs (100 to 187 atoms): 239 to 564 s each on 16 vCPUs (AMD EPYC)."]}